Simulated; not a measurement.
{"formula": "Sr2HgF8", "space_group": "Immm", "property": "magnetic ground state among collinear orders", "method": {"name": "r²SCAN", "program": "dft", "known_error": "On oxides and halides that come out as metals without a U in our tests, it told rightly whether a magnet has a net moment or is an antiferromagnet in 25 of 44, and gave moments to 32 of 38 that have no magnetic order. Its competing phases and elements may have used any of our builds. Put on one zero, their energies agreed within 0.13 meV per atom in nine of ten, but about one magnetic run in fifty ended in another state."}, "notes": ["The values leave out spin–orbit coupling.", "The ground state's two gaps alone don't show whether spin–orbit coupling has inverted the bands."], "caution": "Some of these results are doubtful; see the notes after them.", "structure": {"cell": {"a": 4.393, "b": 5.325, "c": 12.498}, "sites": [["Sr", "4i", 0, 0, 0.3343], ["Hg", "2a", 0, 0, 0], ["F", "4h", 0, 0.2477, 0.5], ["F", "4j", 0.5, 0, 0.2221], ["F", "8l", 0, 0.2446, 0.1211]], "relaxed_in": "r²SCAN", "starting_structure": "a calculated one from the Alexandria database"}, "values": {"magnetic_order": "none", "kind_of_order_is_decided_in_this_method": true, "net_moment_μB_per_formula_unit": 0.0}, "ground_state": {"method": "r²SCAN", "program": "dft", "energy_above_hull_meV_per_atom": 41}, "notes_on_the_results": {"notes": ["No lower state came from starting with parallel or opposed spins. The first, coarse run had moments, which died in the relaxation.", "By the formula's charges, there are holes on its Hg or its anions, which r²SCAN may spread too far. So the real crystal may have moments or a gap, as most other salts with such holes do in our calculations."]}}